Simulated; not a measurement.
{"formula": "Tb3Co3Ga", "space_group": "Cmcm", "property": "plasma frequency and Fermi velocity", "method": {"name": "r²SCAN", "program": "Our DFT code and BoltzTraP2 26.3.1", "known_error": "In our tests on 28 metals, its plasma frequencies missed the measured ones by 13% in the median and were mostly too high, most of all in the magnets Fe and FeSn, at 1.7 and 2.6 times the measured."}, "notes": ["BoltzTraP2 interpolated the bands from 2615 irreducible k-points. The sums over the Fermi surface are at 300 K, without spin–orbit coupling. The plasma frequency is Drude's, unscreened. All electrons are taken to have one mean free path λ, which isn't calculated. Correlations that make electrons heavier are left out.", "These are the figures of the magnetic order that is given, and can change much with that order.", "The remaining notes are on the crystal's structure and ground state.", "Tb is calculated as trivalent, with its 4f electrons held in the core, so their moment and levels are left out. Its PAW file is pslibrary's, regenerated with an added f projector that was set by agreement with VASP.", "r²SCAN puts the magnetic metals Cr, Fe and Co too low in energy beside many of their compounds, so one that has been made can seem unstable, most of all where that element is among its competing phases.", "r²SCAN can give a metal moments that are too large, or that the real one lacks, and can choose the wrong order."], "caution": "The crystal's structure or ground state is in some doubt; see the notes after the results.", "structure": {"cell": {"a": 4.237, "b": 10.09, "c": 12.566}, "sites": [["Tb", "4c", 0, -0.0144, 0.25], ["Tb", "8f", 0, 0.2738, 0.1058], ["Co", "4c", 0, 0.6708, 0.25], ["Co", "8f", 0, 0.4323, 0.5866], ["Ga", "4a", 0, 0, 0]], "relaxed_in": "r²SCAN", "starting_structure": "a calculated one from the Materials Project"}, "values": {"plasma_frequency_eV": 2.69, "rms_fermi_velocity_1e5_m_per_s": 3.13, "resistivity_times_mean_free_path_1e-16_ohm_m2": 23.4, "lowest_plasma_frequency_eV": 2.01, "highest_plasma_frequency_eV": 3.33, "resistivity_times_mean_free_path_along_best_axis_1e-16_ohm_m2": 15.7, "resistivity_times_mean_free_path_along_worst_axis_1e-16_ohm_m2": 39.3, "spin_polarisation_of_current_percent": 21}, "ground_state": {"method": "r²SCAN", "program": "our DFT code", "energy_above_hull_meV_per_atom": 54, "magnetic_order_without_4f_moments": "ferromagnetic", "kind_of_order_is_decided_in_this_method": false}, "notes_on_the_results": {"notes": ["The plasma frequency is 3.33 eV along a, 2.56 along c and 2.01 along b, with a root mean square of 2.69.", "The resistivity times λ is 15.7 × 10⁻¹⁶ Ω m² along a, 25.7 along c and 39.3 along b, with a harmonic mean of 23.4.", "The mean plasma frequency is 2.09 eV for the majority spin and 1.69 eV for the minority spin, which add in squares. In these sums the two spins have 0.25 and 0.29 states per eV and atom, with root-mean-square velocities of 3.61 and 2.67 × 10⁵ m/s. With one relaxation time, the current's spin polarisation is 21%, in favour of the majority spin.", "The remaining notes are on the crystal's structure and ground state.", "The magnetic order is undecided, since the lowest states are too close to rank with confidence."]}, "run_times": {"this_property": ["Our DFT code, r²SCAN single point with band energies, 16 runs (14 atoms, 324 k-points, spin-polarised): from 41 s (bands at 60 k-points) to 97 s (bands at 320 k-points) on 16 vCPUs (AMD EPYC), summing to 20 min.", "BoltzTraP2, band interpolation and Boltzmann transport, 5 runs (14 atoms, 19 bands): from 6 s (60 irreducible k-points) to 58 s (2,615 irreducible k-points) on 4 vCPUs (AMD EPYC), summing to 94 s.", "Together these used 5.4 vCPU-hours."]}}